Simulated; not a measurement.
{"formula": "BaBiS3", "space_group": "P2_12_12_1", "property": "effective masses", "method": {"name": "r²SCAN+rVV10 without spin–orbit coupling or phonons, as the bare bands' conductivity masses, averaged over each edge's carriers at 300 K", "program": "The DFT code and BoltzTraP2 26.3.1", "known_error": "Without spin–orbit coupling, masses in compounds of Tl, Pb, Bi, Po or At can be far off, and in our tests on two lead chalcogenides were about four times the measured ones or more."}, "notes": ["A carrier's mass is the harmonic mean over directions.", "The distance to the next band is the least at one k-point, among the states within 0.1 eV of the edge.", "Spin–orbit coupling on its heavy atoms can change the masses markedly.", "Coordinates of k are in the reciprocal axes of the conventional cell.", "The remaining notes are on the crystal's structure and ground state.", "Without spin–orbit coupling, the gap in r²SCAN+rVV10 of a compound of Pb, Bi or Po can be far wider than the real one, as it is in PbTe and Bi₂Te₃.", "With spin–orbit coupling a gap in r²SCAN+rVV10 is usually too narrow, so it needn't be nearer the real one than the gap without."], "caution": "Some of these results are doubtful; see the notes after them.", "values": {"electron_mass_mₑ": 1.5, "electron_masses_by_direction_mₑ": {"along a": 0.65, "along b": 4.0, "along c": 5.7}, "electron_density_of_states_mass_mₑ": 2.5, "effective_density_of_conduction_states_at_300_K_per_cm3": 1e+20, "conduction_bottom_at": "Γ", "distance_to_the_next_conduction_band_eV": 0.0, "hole_mass_mₑ": 1.6, "hole_masses_by_direction_mₑ": {"along a": 0.98, "along b": 2.3, "along c": 2.3}, "hole_density_of_states_mass_mₑ": 2.6, "effective_density_of_valence_states_at_300_K_per_cm3": 1e+20, "valence_top_at": "near k = (0.44, 0, 0)", "distance_to_the_next_valence_band_eV": 0.0}, "structure": {"cell": {"a": 4.322, "b": 15.528, "c": 16.325}, "sites": [["Ba", "4a", 0.2027, 0.1153, 0.4137], ["Ba", "4a", 0.241, 0.9673, 0.1729], ["Bi", "4a", 0.2448, 0.2827, 0.7984], ["Bi", "4a", 0.2492, 0.6236, 0.5305], ["S", "4a", 0.1393, 0.705, 0.8105], ["S", "4a", 0.1389, 0.2261, 0.5856], ["S", "4a", 0.1843, 0.8245, 0.5956], ["S", "4a", 0.213, 0.9053, 0.3698], ["S", "4a", 0.227, 0.4721, 0.4704], ["S", "4a", 0.2282, 0.4286, 0.7254]], "relaxed_in": "r²SCAN+rVV10", "starting_structure": "a guess, made by putting other elements into another crystal's structure, and relaxing or resizing it with learned potentials"}, "ground_state": {"method": "r²SCAN+rVV10", "program": "dft", "energy_above_hull_meV_per_atom": 2, "magnetic_order": "none"}, "notes_on_the_results": {"notes": ["With spin–orbit coupling the conduction bottom is at a point near k = (0.06, 0, 0.21), so the electrons' masses may differ from these.", "The remaining notes are on the crystal's structure and ground state.", "The ground state's band edges weren't searched for again with spin–orbit coupling, so its gap with that may be too wide."]}, "run_times": {"this_property": ["r²SCAN+rVV10 single point with band energies, 7 runs (40 atoms, 8 k-points): from 12 s (bands at 2 k-points) to 4.4 min (bands at 320 k-points) on 16 vCPUs (AMD EPYC), summing to 18 min.", "BoltzTraP2, band interpolation and Boltzmann transport (40 atoms, 8 bands, 506 irreducible k-points): 5 s on 4 vCPUs (Intel Xeon).", "Together these used 4.7 vCPU-hours."]}}